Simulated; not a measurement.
{"formula": "C8H7N3O", "space_group": "P2_1/c", "property": "band gap", "method": {"name": "HSE06, without phonons or spin–orbit coupling, but for the values that name the coupling", "program": "dft", "known_error": "In our tests on crystals of molecules or rare-gas atoms, HSE06's gap was 2 to 4.6 eV narrower than our G₀W₀'s and 3.8 narrower than one measured band gap, though 0.3 above one edge of absorption."}, "notes": ["HSE06's band edges were sought on its k-mesh, at points where the ground state's bands lie at or near their edges, and where its own levels pointed to a narrower gap. So a place that symmetry doesn't fix is usually taken from those bands, and is only rough.", "Coordinates of k are in the reciprocal axes of the conventional cell."], "values": {"band_gap_eV": 4.24, "gap_type": "indirect", "valence_top_at": "zone-boundary point k = (0.5, 0, 0)", "conduction_bottom_at": "zone-boundary point k = (0, 0.5, 0)", "least_direct_gap_eV": 4.3, "least_direct_gap_at": "near k = (0.11, 0.22, −0.33)", "band_gap_with_spin_orbit_eV": 4.24}, "structure": {"cell": {"a": 5.637, "b": 6.907, "c": 18.557, "beta": 102.61}, "sites": [["C", "4e", 0.0288, 0.1999, 0.1812], ["C", "4e", 0.0829, 0.7201, 0.0435], ["C", "4e", 0.0948, 0.1626, 0.2565], ["C", "4e", 0.1868, 0.1526, 0.136], ["C", "4e", 0.2791, 0.2458, 0.016], ["C", "4e", 0.3206, 0.0791, 0.2866], ["C", "4e", 0.4082, 0.0627, 0.1651], ["C", "4e", 0.4742, 0.0272, 0.2401], ["H", "4e", 0.0264, 0.7039, 0.2081], ["H", "4e", 0.1423, 0.7303, 0.8423], ["H", "4e", 0.2383, 0.6867, 0.0873], ["H", "4e", 0.2878, 0.1054, 0.389], ["H", "4e", 0.3538, 0.0411, 0.7362], ["H", "4e", 0.4752, 0.256, 0.5333], ["H", "4e", 0.4711, 0.5204, 0.3704], ["O", "4e", 0.3988, 0.0444, 0.3593], ["N", "4e", 0.107, 0.7247, 0.4774], ["N", "4e", 0.1271, 0.2033, 0.0602], ["N", "4e", 0.1511, 0.2061, 0.4496]], "relaxed_in": "r²SCAN+rVV10", "starting_structure": "a measured one from the Crystallography Open Database"}, "ground_state": {"method": "r²SCAN+rVV10", "program": "dft", "energy_above_hull_meV_per_atom": 235, "band_gap_eV": 3.43, "magnetic_order": "none"}, "notes_on_the_results": {"notes": ["Spin–orbit coupling doesn't change the gap in r²SCAN on this structure, and so is taken not to change HSE06's.", "The remaining notes are on the crystal's structure and ground state.", "Its volume ends 7% smaller than in the measured structure from which it began. The calculation leaves out thermal and zero-point expansion."]}, "run_times": {"this_property": ["HSE06 single point with band energies (76 atoms, 12 k-points, bands at 9 k-points): 60 s on 32 vCPUs (Intel Xeon).", "r²SCAN single point, 2 runs (76 atoms): 5 s (16 k-points) and 10 s (60 k-points) on 16 vCPUs (AMD EPYC).", "r²SCAN single point with band energies, 3 runs (76 atoms, 16 k-points): from 17 s (bands at 8 k-points) to 51 s (bands at 57 k-points) on 16 vCPUs (Intel Xeon), summing to 1.9 min.", "r²SCAN+SOC single point with band energies (76 atoms, 16 k-points, with a search for the band edges over many further k-points): 38 s on 16 vCPUs (Intel Xeon).", "Together these used 76 vCPU-minutes.", "Of these, the runs added for a study of the band edges with spin–orbit coupling (methods run: r²SCAN, r²SCAN+SOC) used 44 vCPU-minutes.", "A calculation may also rest on runs that weren't added for it."]}}